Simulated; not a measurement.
{"formula": "ThPd2Ge2", "space_group": "I4/mmm", "property": "band gap", "method": {"name": "HSE06, without phonons or spin–orbit coupling", "program": "dft", "known_error": "In our tests HSE06 closed several narrow gaps, of up to 0.3 eV, and an optical one of 0.75 eV. A zero can also be false where the real crystal has a lower symmetry."}, "caution": "The crystal's structure or ground state is in some doubt; see the notes after the results.", "structure": {"cell": {"a": 4.317, "c": 10.161}, "sites": [["Th", "2a", 0, 0, 0], ["Pd", "4d", 0, 0.5, 0.25], ["Ge", "4e", 0, 0, 0.3789]], "relaxed_in": "r²SCAN", "starting_structure": "a calculated one from the Materials Project"}, "values": {"band_gap_eV": 0.0, "band_gap_with_spin_orbit_eV": null}, "ground_state": {"method": "r²SCAN", "program": "dft", "energy_above_hull_meV_per_atom": 0, "band_gap_eV": 0.0, "band_gap_with_spin_orbit_eV": 0.0, "magnetic_order": "none"}, "notes_on_the_results": {"notes": ["HSE06 with spin–orbit coupling wasn't run, since so plain a metal would have no gap with it either.", "The remaining notes are on the crystal's structure and ground state.", "Learned potentials relaxed some other structures of this formula and put them higher, and DFT didn't calculate them, so one may still be lower."]}, "run_times": {"this_property": ["HSE06 single point with band energies (5 atoms, 147 k-points, bands at 11 k-points): 13 min on 16 vCPUs (AMD EPYC)."]}}